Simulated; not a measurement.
{"formula": "Sr2NiHfS5", "space_group": "Cmc2_1", "property": "band gap", "method": {"name": "HSE06, without phonons or spin–orbit coupling, but for the values that name the coupling", "program": "dft", "known_error": "In our tests on 44 magnetic insulators of 3d metals, HSE06 missed the measured gap, mostly an edge of absorption, by 0.7 eV on average, and was usually too wide."}, "notes": ["Whether the gap is direct is judged in the zone of the magnetic cell, which is twice as large as the crystal's primitive cell and folds its bands.", "HSE06 can open a false gap in a magnetic chalcogenide, pnictide or intermetallic compound of V, Cr, Fe, Co or Ni that is really a metal, or make a real gap far too wide: in one of our tests three times the measured one.", "That is with the moments along c, and is only an estimate, since a magnet's band edges may be other states in the two methods.", "The remaining notes are on the crystal's structure and ground state.", "r²SCAN's large moments can open a gap in a chalcogenide or pnictide of Fe, Co or Ni that is really a metal, as FeSe is, though a real gap may also be over twice as wide.", "r²SCAN can choose the wrong magnetic order, or give one to a crystal that really has none."], "values": {"band_gap_eV": 1.3, "gap_type": "indirect", "least_direct_gap_eV": 1.41, "band_gap_with_spin_orbit_eV": 1.3}, "structure": {"cell": {"a": 3.927, "b": 16.965, "c": 12.14}, "sites": [["Sr", "4a", 0, 0.1196, 0], ["Sr", "4a", 0, 0.1135, 0.3606], ["Ni", "4a", 0, 0.437, 0.1149], ["Hf", "4a", 0, 0.2007, 0.6956], ["S", "4a", 0, 0.0498, 0.7004], ["S", "4a", 0, 0.295, 0.3355], ["S", "4a", 0, 0.3076, 0.0526], ["S", "4a", 0, 0.3469, 0.6821], ["S", "4a", 0, 0.4974, 0.95]], "relaxed_in": "r²SCAN", "starting_structure": "a calculated one from the Alexandria database"}, "ground_state": {"method": "r²SCAN", "program": "dft", "energy_above_hull_meV_per_atom": 52, "band_gap_eV": 0.36, "band_gap_with_spin_orbit_eV": 0.36, "magnetic_order": "antiferromagnetic"}, "notes_on_the_results": {"notes": ["Spin–orbit coupling doesn't change the gap in r²SCAN on this structure, and so is taken not to change HSE06's."]}, "run_times": {"this_property": ["HSE06 single point with band energies (36 atoms, 12 k-points, bands at 6 k-points, spin-polarised): 2.7 min on 32 vCPUs (AMD EPYC)."]}}